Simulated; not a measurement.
{"formula": "SnV3O9", "space_group": "Cc", "property": "surface energy and band edges", "of": {"face": "(1 1 -1)", "terminations": ["O, with O at 0.24 Å and VO at 0.56 Å beneath it as cut", "Sn2O, with 2 O at 0.47 Å beneath it as cut"]}, "method": {"name": "r²SCAN+U (U = 1 eV on V) on a slab", "program": "dft"}, "notes": ["The cut breaks 8.3 Sn–O (2.03 to 2.06 Å) and 1.4 V–O (1.71 Å) bonds per nm², for the two new faces together.", "The slab's two sides differ, so its energy and stress are their means, and any pair of numbers is in the order of the terminations.", "In the slab, the orbitals that have a U started from the crystal's own filling. The free atoms were slightly shaken. The outer ions' other fillings weren't searched, and one may lie lower.", "The slab is bare and stoichiometric. A learned potential (PET-OMat) chose its cut and starting positions, from which r²SCAN+U relaxed it, with its middle held.", "The values leave out spin–orbit coupling.", "The remaining notes are on the crystal's structure and ground state.", "r²SCAN+U can choose the wrong magnetic order, or give one to a crystal that really has none.", "A U can give moments to a compound with one d electron that really has none, as it does the metal SrVO₃, and VO₂, whose ions really pair."], "caution": "Some of these results are doubtful; see the notes after them.", "values": {"mean_surface_energy_J_per_m2": null, "ionisation_energy_eV": null, "electron_affinity_eV": null}, "structure": {"cell": {"a": 14.309, "b": 7.105, "c": 10.277, "beta": 126.4}, "sites": [["Sn", "4a", 0, 0.2454, 0], ["V", "4a", 0.127, 0.4051, 0.8166], ["V", "4a", 0.2528, 0.0352, 0.7539], ["V", "4a", 0.3676, 0.3997, 0.6778], ["O", "4a", 0.0189, 0.3616, 0.8359], ["O", "4a", 0.0951, 0.4582, 0.1597], ["O", "4a", 0.1479, 0.0941, 0.0941], ["O", "4a", 0.1921, 0.1821, 0.8156], ["O", "4a", 0.25, 0.4954, 0.504], ["O", "4a", 0.3235, 0.1726, 0.6962], ["O", "4a", 0.35, 0.1086, 0.4078], ["O", "4a", 0.4051, 0.4693, 0.3385], ["O", "4a", 0.4786, 0.3739, 0.6631]], "relaxed_in": "r²SCAN+U (U = 1 eV on V)", "starting_structure": "a calculated one from the Alexandria database", "slab": {"atoms": 52, "thickness_A": 11.6, "surface_cell": {"a": 7.99, "b": 9.06, "gamma": 86.0}}}, "ground_state": {"method": "r²SCAN+U", "program": "dft", "energy_above_hull_meV_per_atom": 38, "magnetic_order": "ferromagnetic", "kind_of_order_is_decided_in_this_method": false}, "notes_on_the_results": {"notes": ["Those differ slightly, which adds to the error of any difference between the runs, and can by itself fail a check.", "The slab, or the cell that it's set against, may not have kept the crystal's state of spins and orbitals, since the slab has under a quarter of that cell's gap. So its figures are unreliable, and none is given as a value.", "The remaining notes are on the crystal's structure and ground state.", "The magnetic order is undecided, since the lowest states are too close to rank with confidence."], "on_the_method": {"known_error": "None applies, since it gives no value."}}, "run_times": {"this_property": ["The learned potential PET-OMat, first guess at the structure, which DFT may not use (26 atoms): 10 s on 4 vCPUs (Intel Xeon).", "The learned potential PET-OMat, screening and relaxations of candidate slabs, 5 runs: from 1.7 min (at most 96 atoms, 1 face) to 9.8 min (at most 96 atoms, 12 faces) on 16 vCPUs, summing to 20 min.", "r²SCAN+U single point, 21 runs (spin-polarised): from 33 s (26 atoms, 80 k-points) to 23 min (78 atoms, 42 k-points, cell with vacuum) on 16 vCPUs (AMD EPYC), summing to 2.0 h.", "r²SCAN+U single point (78 atoms, 16 k-points, spin-polarised, cell with vacuum): 47 min on 16 vCPUs (AMD EPYC).", "r²SCAN+U single point (78 atoms, 56 k-points, spin-polarised, cell with vacuum): 42 min on 32 vCPUs (Intel Xeon).", "r²SCAN+U relaxation in a fixed cell, 13 runs (spin-polarised): from 1.9 min (26 atoms, 80 k-points, 9 steps) to 20 min (78 atoms, 30 k-points, cell with vacuum, 9 steps) on 16 vCPUs (AMD EPYC), summing to 76 min.", "HSE06 single point with band energies (26 atoms, 18 k-points, bands at 2 k-points, spin-polarised): 1.9 min on 16 vCPUs (AMD EPYC).", "r²SCAN+U single point with band energies (26 atoms, 18 k-points, bands at 1 k-point, spin-polarised): 31 s on 4 vCPUs (AMD EPYC).", "r²SCAN+U single point with band energies, 2 runs (spin-polarised): 18 s (26 atoms, 48 k-points, bands at 1 k-point) and 4.6 min (78 atoms, 16 k-points, bands at 17 k-points, cell with vacuum) on 16 vCPUs (AMD EPYC).", "HSE06 single point (52 atoms, 9 k-points, spin-polarised, cell with vacuum): 2.0 h on 16 vCPUs (AMD EPYC).", "Together these used 127 vCPU-hours.", "These runs were for 5 cuts of its faces together."]}}